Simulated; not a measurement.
{"formula": "C4H7N8NaO3", "space_group": "P-1", "property": "Seebeck coefficient against doping and temperature", "of": {"carriers": "electrons"}, "method": {"name": "Boltzmann equation at a constant relaxation time, on HSE06's bands with spin–orbit coupling, as our own script fitted them to its levels and r²SCAN's", "program": "The DFT code and BoltzTraP2 26.3.1", "known_error": "In our only tests with gaps over 1 eV in r²SCAN, on three oxides and TiCoSb, whose gaps reach 2.2 eV, it fell short of all 14 measured coefficients, typically by a third. Our checks add no k-points between the lines that a note describes, so a value can occasionally be off by several times what they show, above all where many bands cross near an edge, as in a supercell."}, "notes": ["Each mass is that of one parabolic band with as many electrons and the same conductivity or Seebeck coefficient.", "While one sign of carrier conducts, the coefficient depends on how the relaxation time changes with energy, and not on its length. The second set of values has scattering in proportion to the density of states, which in doped crystals missed measurements by more, nearly always falling short, and sometimes had the wrong sign.", "The highest power factor is sought among the dopings of 10¹⁷ to 10²¹ per cm³ that give the coefficient the carriers' own sign, and leave the Fermi level within 0.5 eV of the gap.", "Doping only moves the Fermi level in the static crystal's bands, which is crude at 10²¹ per cm³. Phonon drag and polarons are left out, and whether the crystal can be so doped or so heated isn't calculated.", "The remaining notes are on the crystal's structure and ground state.", "The gap in r²SCAN+rVV10 is typically 20 to 30% too narrow, by our tests."], "caution": "Some of these results are doubtful; see the notes after them.", "structure": {"cell": {"a": 6.288, "b": 7.208, "c": 10.419, "alpha": 109.17, "beta": 101.6, "gamma": 94.66}, "sites": [["Na", "2i", 0.0627, 0.1878, 0.438], ["C", "2i", 0.1807, 0.7347, 0.8356], ["C", "2i", 0.1904, 0.9535, 0.8798], ["C", "2i", 0.2152, 0.6046, 0.9089], ["C", "2i", 0.2837, 0.6306, 0.055], ["O", "2i", 0.1288, 0.0288, 0.7886], ["O", "2i", 0.2497, 0.9505, 0.5161], ["O", "2i", 0.3859, 0.2798, 0.3811], ["N", "2i", 0.1106, 0.4353, 0.681], ["N", "2i", 0.1176, 0.6225, 0.6969], ["N", "2i", 0.168, 0.4224, 0.8081], ["N", "2i", 0.2625, 0.0605, 0.0144], ["N", "2i", 0.2888, 0.4797, 0.1035], ["N", "2i", 0.3512, 0.805, 0.1599], ["N", "2i", 0.3607, 0.5642, 0.241], ["N", "2i", 0.398, 0.759, 0.2747], ["H", "2i", 0.1654, 0.2811, 0.8162], ["H", "2i", 0.2648, 0.2114, 0.0447], ["H", "2i", 0.3096, 0.892, 0.4347], ["H", "2i", 0.3091, -0.0032, 0.0881], ["H", "2i", 0.3938, 0.391, 0.3472], ["H", "2i", 0.3689, 0.0471, 0.5878], ["H", "2i", 0.5355, 0.2569, 0.4044]], "relaxed_in": "r²SCAN+rVV10", "starting_structure": "a measured one from the Crystallography Open Database"}, "values": {"net_doping_per_cm3": [1e+18, 1e+19, 1e+20, 1e+21], "seebeck_coefficient_microvolt_per_K": {"300 K": [-669, -471, -273, -85], "600 K": [-730, -532, -333, -139], "900 K": [-762, -563, -365, -167]}, "seebeck_coefficient_with_scattering_by_density_of_states_microvolt_per_K": {"300 K": [-634, -436, -241, -67], "600 K": [-714, -516, -318, -134], "900 K": [-759, -561, -363, -172]}, "seebeck_coefficient_by_axis_microvolt_per_K": {"best conducting": {"300 K": [-671, -473, -275, -83], "600 K": [-728, -529, -331, -135], "900 K": [-759, -560, -362, -164]}, "second": {"300 K": [-666, -468, -273, -115], "600 K": [-760, -561, -364, -178], "900 K": [-792, -593, -395, -196]}, "third": {"300 K": [-595, -397, -199, null], "600 K": [null, null, null, null], "900 K": [null, null, null, null]}}, "conductivity_over_relaxation_time_1e18_per_ohm_m_s": {"300 K": [0.0087, 0.087, 0.85, 6.7], "600 K": [0.0063, 0.063, 0.62, 5.2], "900 K": [0.005, 0.05, 0.5, 4.4]}, "conductivity_over_relaxation_time_by_axis_1e18_per_ohm_m_s": {"best conducting": {"300 K": [0.023, 0.23, 2.3, 18], "600 K": [0.017, 0.17, 1.6, 14], "900 K": [0.013, 0.13, 1.3, 11]}, "second": {"300 K": [0.0022, 0.022, 0.21, 1.6], "600 K": [0.0018, 0.018, 0.18, 1.7], "900 K": [0.0017, 0.017, 0.17, 1.6]}, "third": {"300 K": [0.00059, 0.0058, 0.051, null], "600 K": [null, null, null, null], "900 K": [null, null, null, null]}}, "fermi_level_above_the_conduction_band_bottom_eV": {"300 K": [-0.14, -0.08, -0.02, 0.07], "600 K": [-0.34, -0.22, -0.1, 0.04], "900 K": [-0.55, -0.38, -0.19, 0.01]}, "conductivity_mass_in_electron_masses": {"300 K": [3.2, 3.3, 3.3, 4.2], "600 K": [4.5, 4.5, 4.6, 5.4], "900 K": [5.6, 5.6, 5.7, 6.4]}, "seebeck_mass_in_electron_masses": {"300 K": [3.9, 3.9, 3.8, 3.0], "600 K": [3.1, 3.1, 3.1, 2.7], "900 K": [2.7, 2.7, 2.6, 2.4]}, "highest_power_factor_over_relaxation_time_1e10_W_per_m_K2_s": {"300 K": 7.9, "600 K": 11, "900 K": 13}, "doping_at_that_power_factor_per_cm3": {"300 K": 3e+20, "600 K": 6e+20, "900 K": 8e+20}, "seebeck_coefficient_at_that_power_factor_microvolt_per_K": {"300 K": -180, "600 K": -186, "900 K": -190}, "gap_of_these_bands_eV": 4.62}, "ground_state": {"method": "r²SCAN+rVV10", "program": "dft", "energy_above_hull_meV_per_atom": 183, "magnetic_order": "none"}, "notes_on_the_results": {"notes": ["The bands are r²SCAN's, corrected by a fit to HSE06's own levels at 49 k-points. Near the edges the fit misses a point that is left out of it by about 12 meV, on average.", "The bands have a gap of 4.62 eV, against a gap of 3.80 eV in r²SCAN with spin–orbit coupling.", "Within 0.3 eV of their bottom, the conduction bands have minima at the zone-boundary point k = (0.5, 0.5, −0.5) (one valley) and at the zone-boundary point k = (0, 0.5, −0.5) (one valley, 0.19 eV higher). Here k is in the reciprocal axes of the conventional cell. Valleys with a barrier of under 15 meV between them count as one. Where two bands cross, the interpolation can make the crossing look like a valley.", "The sums count the calculated bands' states within 1.2 eV of the band edges, with BoltzTraP2's limit on the Fermi function's argument (fd._FD_XMAX) set to 60. For the second set, our script finds the mean squared velocity at each energy in bins of 0.005 meV, on up to eight randomly shifted k-meshes.", "BoltzTraP2 interpolated the bands from 1,012 k-points that symmetry leaves distinct, and misses further points near the edges by about 1 meV. The crystal's lattice planes lie up to 9.5 Å apart, so each k-point near a band edge was put on a line of 16 across the zone, at right angles to those planes. As a check, the sums were repeated with lines of half as many, and with a Fourier series that is smoother from one line to the next, each time with other random shifts. That changes the given tables of Seebeck coefficients and conductivities by 1% or less, with a coefficient's size taken as at least 86 μV/K and at most 500. The values along an axis are null wherever it conducts under 2% as well as the best, since the fit's errors of a few meV can exceed the bands' own dispersion along it.", "The values without an axis are for grains of all orientations side by side. In so low a symmetry the axes are the conductivity's principal ones, which are found anew at each doping and temperature. It can conduct under 5% as well along the third as it does at best, so the coefficient there is of little use.", "The remaining notes are on the crystal's structure and ground state.", "The crystal's relaxation moved far from the starting structure.", "Its volume ends 9% smaller and its cell's a ends 7% shorter than in the measured structure from which it began. The calculation leaves out thermal and zero-point expansion."]}, "run_times": {"this_property": ["r²SCAN single point, 2 runs (46 atoms): 9 s (24 k-points) and 21 s (96 k-points) on 16 vCPUs (AMD EPYC).", "r²SCAN single point with band energies, 3 runs (46 atoms, 24 k-points): from 11 s (bands at 30 k-points) to 22 s (bands at 104 k-points) on 16 vCPUs (AMD EPYC), summing to 45 s.", "r²SCAN+SOC single point with band energies, 5 runs (46 atoms, 24 k-points): from 19 s (bands at 7 k-points) to 71 s (bands at 68 k-points) on 16 vCPUs (Intel Xeon), summing to 4.5 min.", "Gaussian-process model of a hybrid's correction to the bands, 4 runs: 2 s each on 4 vCPUs, summing to 8 s.", "HSE06+SOC single point with band energies, 6 runs (46 atoms, 12 k-points, light settings): from 52 s (bands at 6 k-points) to 1.9 min (bands at 9 k-points) on 32 vCPUs, summing to 8.0 min.", "r²SCAN+SOC single point with band energies, 10 runs (46 atoms, 24 k-points): from 69 s to 4.0 min (both of those: bands at 82 k-points) on 16 vCPUs (Intel Xeon), summing to 28 min.", "BoltzTraP2, band interpolation and Boltzmann transport, 3 runs (46 atoms, 11 bands): from 15 s (508 irreducible k-points) to 27 s (1,012 irreducible k-points) on 4 vCPUs (AMD EPYC), summing to 64 s.", "BoltzTraP2, band interpolation and search for valleys (46 atoms, 11 bands, 204 irreducible k-points): 4 s on 4 vCPUs (AMD EPYC).", "Together these used 13 vCPU-hours."]}}